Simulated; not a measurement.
{"formula": "SrPtCuAl5", "space_group": "Imm2", "property": "relaxed structure and formation energy", "method": {"name": "r²SCAN", "program": "dft", "known_error": "On alloys and other crystals with few anions or none in our tests, it missed measured formation enthalpies by 0.05 eV per atom and volumes by 1.5% on average. Its competing phases and elements may have used any of our builds. Put on one zero, their energies agreed within 0.13 meV per atom in nine of ten, but about one magnetic run in fifty ended in another state."}, "notes": ["A learned potential took the relaxation's first steps, and DFT finished it. No distortion of lower symmetry was looked for, except any that an order of spins or orbitals brings, so the crystal may be unstable against one.", "The values with spin–orbit coupling rest on a further run, with no atom moved. All the others leave it out.", "The hull is built from a list of measured and predicted phases of these elements, in the same method. Most of those were relaxed by a learned potential and then loosely by DFT, which in a few left the potential's cell as it was.", "In our tests the cohesive energies of 22 transition metals missed by 0.4 eV per atom on average, and a compound carries its elements' errors in proportion.", "The states at the Fermi level are averaged over about 0.1 eV.", "A label such as Al1 counts that element's sites, in the structure's order.", "The formation energy is relative to fcc Sr (ferromagnetic in r²SCAN, unlike the real metal; the moments lower that metal by about 8 meV per Sr atom), fcc Pt, fcc Cu and fcc Al.", "Our list of phases has no other structure of this formula, so none was compared."], "values": {"formation_energy_eV_per_atom": -0.6, "energy_above_hull_meV_per_atom": 9, "cohesive_energy_eV_per_atom": 4.27, "band_gap_eV": 0.0, "states_at_fermi_level_per_eV_per_atom": 0.26, "unenhanced_sommerfeld_coefficient_mJ_per_K2_per_mol_of_atoms": 0.61, "density_g_per_cm3": 5.43, "volume_Å3_per_atom": 18.4, "magnetic_order": "none", "formation_energy_with_spin_orbit_eV_per_atom": -0.597, "band_gap_with_spin_orbit_eV": 0.0, "states_at_fermi_level_with_spin_orbit_per_eV_per_atom": 0.26, "dimensions_of_bonding": 3, "is_polar": true, "nearest_neighbours_Å": {"Cu–Al": 2.34, "Pt–Al": 2.41, "Sr–Cu": 3.24}, "neighbours": {"Sr": "2 Cu at 3.24 Å, 2 Pt at 3.33 Å and 14 Al at 3.41 to 3.69 Å", "Pt": "7 Al (1 at 2.41, 2 at 2.53 and 4 at 2.58 Å) and 2 Sr at 3.33 Å", "Cu": "7 Al (1 at 2.34, 2 at 2.48 and 4 at 2.60 Å) and 2 Sr at 3.24 Å", "Al1": "1 Cu at 2.34 Å, 1 Pt at 2.41 Å (Cu–Al–Pt 180°), 8 Al (4 at 2.86 and 4 at 2.95 Å) and 2 Sr at 3.65 Å", "Al2": "1 Pt at 2.53 Å, 2 Cu at 2.60 Å, 6 Al at 2.71 to 3.10 Å and 3 Sr (2 at 3.44 and 1 at 3.65 Å)", "Al3": "1 Cu at 2.48 Å, 2 Pt at 2.58 Å, 6 Al at 2.75 to 3.10 Å and 3 Sr (2 at 3.41 and 1 at 3.69 Å)"}, "lowest_mixture_of_other_formulas": [{"formula": "SrCu2Al5", "space_group": "Immm", "share_of_atoms": 0.417, "formation_energy_eV_per_atom": -0.324, "structure_is_from": "Alexandria"}, {"formula": "Sr2Pt3Al8", "space_group": "P4_2/nmc", "share_of_atoms": 0.368, "formation_energy_eV_per_atom": -0.875, "structure_is_from": "OQMD"}, {"formula": "SrPt3Al9", "space_group": "R32", "share_of_atoms": 0.174, "formation_energy_eV_per_atom": -0.792, "structure_is_by_analogy": true}, {"formula": "SrCu7Al6", "space_group": "Cmcm", "share_of_atoms": 0.042, "formation_energy_eV_per_atom": -0.351, "structure_is_by_analogy": true}], "energy_above_that_mixture_meV_per_atom": 9}, "structure": {"cell": {"a": 4.074, "b": 7.295, "c": 9.907}, "sites": [["Sr", "2a", 0, 0, 0], ["Pt", "2b", 0, 0.5, 0.2342], ["Cu", "2b", 0, 0.5, 0.7543], ["Al", "2b", 0, 0.5, 0.9909], ["Al", "4d", 0, 0.1861, 0.3422], ["Al", "4d", 0, 0.1887, 0.6547]], "relaxed_in": "r²SCAN", "before_relaxation": {"source": "a calculated one from the Open Quantum Materials Database", "space_group": "Imm2", "cell": {"a": 4.079, "b": 7.318, "c": 9.945}, "sites": [["Sr", "2a", 0, 0, 0], ["Pt", "2b", 0, 0.5, 0.2356], ["Cu", "2b", 0, 0.5, 0.7547], ["Al", "2b", 0, 0.5, 0.992], ["Al", "4d", 0, 0.1871, 0.3457], ["Al", "4d", 0, 0.19, 0.6527]]}}, "notes_on_the_results": {"notes": ["No moments survive from a start with parallel spins."]}, "run_times": {"relaxation_and_ground_state": ["The learned potential PET-MAD, first guess at the structure, which DFT may not use (8 atoms): 12 s on 4 vCPUs (AMD EPYC).", "r²SCAN single point, 4 runs (8 atoms): from 10 s (288 k-points, light settings) to 16 s (576 k-points) on 4 vCPUs (AMD EPYC), summing to 51 s.", "r²SCAN relaxation (8 atoms, 288 k-points, 5 steps): 8 s on 16 vCPUs (AMD EPYC).", "r²SCAN single point with band energies (8 atoms, 288 k-points, bands at 244 k-points): 12 s on 16 vCPUs (AMD EPYC).", "r²SCAN single point with density of states (8 atoms, 135 k-points, 1,080-point k-mesh for the density of states): 20 s on 4 vCPUs (AMD EPYC).", "r²SCAN+SOC single point with density of states (8 atoms, 135 k-points, 1,080-point k-mesh for the density of states): 20 s on 16 vCPUs (AMD EPYC).", "Together these used 16 vCPU-minutes."]}}